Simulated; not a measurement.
{"material": "P4/mmm TaRu(101) on P2₁/c Pt₅Se₄(10-2)", "family": "joints between two conductors", "design": {"substrate": "Pt5Se4", "film": "TaRu", "fit": 1}, "method": "One abrupt interface between two stoichiometric slabs in vacuum, at 0 K, with the film strained to the substrate. Indices are on the axes of each space group's standard setting. Each crystal was relaxed beforehand in r²SCAN+rVV10 in VASP. The learned potential PET-MAD ranked its faces and endings, and with D3 chose the arrangement, and but for magnetic metals and some other magnets set the film's thinning and inner displacements and each slab's far face, which DFT holds as they are. r²SCAN+rVV10 in our DFT code (PAW, 480 eV, dipole correction) relaxed up to 6 Å on each side of the interface, and the same atoms of each slab alone, for up to three pairs of endings. The values are those of the pair with the highest work of separation less the cost of its two cuts, which is the potential's less what the bare slabs gain in DFT.", "check_against_measurements": {"summary": "The works were compared with published values for 30 pairs. The 6 pairs of solid elements, whose values rest on estimated surface energies, were 0.27 J/m² off (root mean square), but the 24 of a metal on a carbide, nitride or boride, mostly measured as liquid drops and then raised by 28% (the median by which the solid metals' calculated surface energies exceed their liquids' measured surface tensions), were 1.3 J/m² too high on average, and their differences hardly beat predicting none (1.15 against 1.26 J/m²). The work functions of 41 faces, nearly all of elements, were 0.31 eV off, and 0.11 eV too low on average. Works between other compounds, and the distance, are unchecked. About a fifth of the library was added after this comparison: most of its magnets, ordered alloys and semimetals, every crystal of over 24 atoms, and those with Pr, Nd or a noble gas.", "properties": {"work of separation": {"bar": "missed, with an error in a change of 1.18 J/m², against a bar of 0.45 and 1.44 for predicting no change", "least_change_taken_as_resolved": "1.45 J/m²"}, "contact potential": {"bar": "missed, with an error in a change of 0.41 eV, against a bar of 0.30 and 0.82 for predicting no change", "least_change_taken_as_resolved": "0.45 eV"}}}, "warnings": ["Nothing tests how far the two crystals would react in time, or whether this interface could be grown. Other faces, endings or oxygen contents can give very different values."], "substrate": {"formula": "Pt5Se4", "space_group": "P2_1/c", "lattice_lengths_A": [6.603, 4.636, 11.174], "face": "(10-2)", "cells_in_the_ending": 1, "outer_planes_before_relaxing": "Pt₂Se₂, Se₂ at 0.7 Å, Pt₂ at 1.1 Å, Pt₂ at 1.7 Å", "on_the_relaxed_bare_face": "each element's outermost atom lies at a depth of 0.0 Å for Se and 0.3 Å for Pt", "bare_work_function_eV": 5.29}, "film": {"formula": "TaRu", "space_group": "P4/mmm", "lattice_lengths_A": [3.042, 3.042, 3.378], "face": "(101)", "cells_in_the_ending": 1, "outer_planes_before_relaxing": "TaRu, TaRu at 2.3 Å", "on_the_relaxed_bare_face": "each element's outermost atom lies at a depth of 0.0 Å for Ta and 0.2 Å for Ru", "note": "The lattice lengths are the unstrained crystal's, and the bare levels the strained film's.", "bare_work_function_eV": 4.63}, "fit": "5 cells of TaRu(101) on 1 of Pt₅Se₄(10-2), with [10-1] along [010], in 72.0 Å² and 114 atoms; the film is strained by +2.1% and +2.0% in the plane and −2.2% along its normal", "values": {"work_of_separation_J_per_m2": 2.77, "shortest_distance_across_A": 2.48, "contact_potential_eV": -0.65}, "standard_errors": {}, "definitions": {"work_of_separation_J_per_m2": "The energy to part the interface into two relaxed slabs, with the film still strained.", "shortest_distance_across_A": "The shortest distance between an atom of the substrate and one of the film.", "contact_potential_eV": "The film's work function less the substrate's, on the bare faces that join."}, "search": ["the learned potential PET-MAD, with D3's dispersion, relaxed 32 placings, and has a work of separation of 3.27 J/m² for this one", "Pt₅Se₄ ends, before relaxing and in one cell of its face, in Pt₂Se₂, Se₂ at 0.7 Å, Pt₂ at 1.1 Å, Pt₂ at 1.7 Å", "TaRu ends, before relaxing and in one cell of its face, in TaRu, TaRu at 2.3 Å"], "other_endings": [], "bonding": "shortest distance across 2.48 Å (Ru–Se, the film's atom first); contacts within 1.17 times their covalent radii and 0.7 Å of both atoms' shortest: Ru–Se 6.9 per nm² at 2.48–3.05 Å, Ta–Pt 9.7 per nm² at 2.53–3.26 Å, Ta–Se 9.7 per nm² at 2.56–3.27 Å, Ru–Pt 4.2 per nm² at 2.68–3.03 Å", "structure": {"cell_A": [[4.636, 0.0, 0.0], [0.0, 15.523, 0.0], [0.0, 0.0, 40.32]], "symbols": "Se Se Pt Pt Se Se Pt Pt Pt Pt Pt Pt Se Se Pt Pt Se Se Se Se Pt Pt Se Se Pt Pt Pt Pt Pt Pt Se Se Pt Pt Se Se Se Se Pt Pt Se Se Pt Pt Pt Pt Pt Pt Se Se Pt Pt Se Se Ta Ru Ta Ru Ta Ru Ta Ru Ta Ru Ta Ru Ta Ru Ta Ru Ta Ru Ta Ru Ta Ru Ta Ru Ta Ru Ta Ru Ta Ru Ta Ru Ta Ru Ta Ru Ta Ru Ta Ru Ta Ru Ta Ru Ta Ru Ta Ru Ta Ru Ta Ru Ta Ru Ta Ru Ta Ru Ta Ru", "substrate_atoms": 54, "positions_from_the_learned_potential_A": [[1.6, 6.62, 7.37], [0.72, 14.37, 7.37], [3.96, 12.37, 7.73], [2.99, 4.61, 7.73], [0.11, 2.9, 7.88], [2.21, 10.67, 7.87], [2.97, 8.3, 8.56], [3.99, 0.53, 8.56], [2.41, 13.94, 9.11], [4.55, 6.18, 9.11], [1.43, 4.03, 9.7], [0.89, 11.79, 9.7], [4.44, 9.48, 10.08], [2.52, 1.72, 10.07], [0.86, 15.49, 10.61], [1.46, 7.73, 10.61], [2.83, 5.72, 10.84], [4.12, 13.48, 10.84], [1.72, 11.27, 12.01], [0.6, 3.51, 12.01], [3.86, 1.51, 12.19], [3.1, 9.27, 12.19], [0.18, 7.55, 12.67], [2.14, 15.31, 12.67], [3.07, 12.95, 13.15], [3.88, 5.19, 13.15], [2.32, 3.08, 13.72], [0.0, 10.84, 13.72], [1.56, 8.74, 14.3], [0.76, 0.97, 14.3], [4.46, 14.14, 14.77], [2.49, 6.38, 14.77], [0.78, 4.66, 15.25], [1.55, 12.42, 15.26], [2.93, 10.42, 15.44], [4.03, 2.66, 15.41], [1.82, 0.41, 16.62], [0.52, 8.2, 16.65], [3.8, 6.18, 16.83], [3.15, 13.9, 16.89], [0.28, 12.23, 17.43], [2.13, 4.43, 17.36], [3.17, 2.14, 17.76], [3.85, 9.9, 17.82], [2.19, 7.75, 18.31], [0.1, 0.01, 18.25], [1.54, 13.4, 19.22], [0.74, 5.57, 19.0], [4.42, 3.29, 19.64], [3.12, 11.37, 19.74], [1.12, 9.89, 19.67], [1.57, 1.52, 19.86], [3.09, 15.13, 19.98], [3.79, 7.17, 20.03], [3.14, 11.77, 32.95], [0.83, 13.32, 32.78], [0.82, 11.77, 30.78], [3.15, 13.32, 30.74], [3.09, 11.77, 28.53], [0.77, 13.32, 28.53], [0.71, 11.73, 26.22], [3.07, 13.27, 26.4], [2.66, 11.76, 24.06], [0.29, 13.29, 23.92], [0.31, 11.85, 21.52], [2.61, 13.34, 22.06], [3.14, 14.87, 32.95], [0.83, 0.9, 32.78], [0.82, 14.87, 30.78], [3.15, 0.9, 30.74], [3.09, 14.87, 28.53], [0.77, 0.9, 28.53], [0.65, 14.79, 26.3], [2.93, 0.86, 26.36], [2.74, 14.79, 24.16], [0.42, 0.84, 24.16], [0.41, 14.9, 21.63], [2.76, 0.91, 22.26], [3.14, 2.45, 32.95], [0.83, 4.01, 32.78], [0.82, 2.45, 30.78], [3.15, 4.01, 30.74], [3.09, 2.45, 28.53], [0.77, 4.0, 28.53], [0.61, 2.44, 26.35], [2.94, 4.05, 26.38], [2.76, 2.47, 24.23], [0.41, 4.03, 24.17], [0.4, 2.44, 22.0], [2.67, 4.0, 22.17], [3.14, 5.56, 32.95], [0.83, 7.11, 32.78], [0.82, 5.56, 30.78], [3.15, 7.11, 30.74], [3.09, 5.56, 28.53], [0.77, 7.11, 28.53], [0.65, 5.63, 26.3], [3.04, 7.15, 26.42], [2.71, 5.58, 24.12], [0.25, 7.13, 24.02], [0.37, 5.5, 21.75], [2.45, 7.08, 22.11], [3.14, 8.66, 32.95], [0.83, 10.21, 32.78], [0.82, 8.66, 30.78], [3.15, 10.21, 30.74], [3.09, 8.66, 28.53], [0.77, 10.21, 28.53], [0.69, 8.7, 26.23], [3.08, 10.22, 26.41], [2.66, 8.69, 24.11], [0.25, 10.25, 23.92], [0.32, 8.68, 21.74], [2.57, 10.25, 22.04]], "relaxed_positions_A": [[1.6, 6.62, 7.37], [0.72, 14.37, 7.37], [3.96, 12.37, 7.73], [2.99, 4.61, 7.73], [0.11, 2.9, 7.88], [2.21, 10.67, 7.87], [2.97, 8.3, 8.56], [3.99, 0.53, 8.56], [2.41, 13.94, 9.11], [4.55, 6.18, 9.11], [1.43, 4.03, 9.7], [0.89, 11.79, 9.7], [4.44, 9.48, 10.08], [2.52, 1.72, 10.07], [0.86, 15.49, 10.61], [1.46, 7.73, 10.61], [2.83, 5.72, 10.84], [4.12, 13.48, 10.84], [1.72, 11.27, 12.01], [0.6, 3.51, 12.01], [3.86, 1.51, 12.19], [3.1, 9.27, 12.19], [0.18, 7.55, 12.67], [2.14, 15.31, 12.67], [3.07, 12.95, 13.15], [3.88, 5.19, 13.15], [2.32, 3.08, 13.72], [0.0, 10.84, 13.72], [1.56, 8.74, 14.3], [0.76, 0.97, 14.3], [4.46, 14.14, 14.77], [2.49, 6.38, 14.77], [0.78, 4.66, 15.26], [1.55, 12.41, 15.24], [2.94, 10.42, 15.44], [4.02, 2.66, 15.41], [1.82, 0.39, 16.59], [0.51, 8.22, 16.61], [3.81, 6.19, 16.82], [3.16, 13.88, 16.87], [0.28, 12.2, 17.38], [2.15, 4.44, 17.38], [3.15, 2.04, 17.75], [3.86, 9.91, 17.83], [2.16, 7.77, 18.28], [0.13, -0.06, 18.24], [1.58, 13.36, 19.14], [0.72, 5.57, 18.96], [4.56, 3.17, 19.51], [3.13, 11.35, 19.77], [1.1, 9.9, 19.71], [1.64, 1.41, 19.89], [3.14, 15.03, 19.97], [3.74, 7.15, 20.01], [3.07, 11.76, 32.96], [0.76, 13.31, 32.79], [0.75, 11.75, 30.79], [3.08, 13.31, 30.75], [3.02, 11.75, 28.54], [0.7, 13.3, 28.54], [0.66, 11.73, 26.21], [3.03, 13.28, 26.45], [2.59, 11.74, 24.1], [0.2, 13.29, 23.91], [0.31, 11.75, 21.59], [2.55, 13.33, 22.01], [3.07, 14.86, 32.96], [0.76, 0.89, 32.79], [0.75, 14.86, 30.79], [3.08, 0.89, 30.75], [3.02, 14.86, 28.54], [0.7, 0.89, 28.54], [0.6, 14.75, 26.27], [2.9, 0.87, 26.37], [2.65, 14.75, 24.14], [0.36, 0.87, 24.16], [0.39, 14.93, 21.73], [2.79, 0.9, 22.25], [3.07, 2.44, 32.96], [0.76, 3.99, 32.79], [0.75, 2.44, 30.79], [3.08, 3.99, 30.75], [3.02, 2.44, 28.54], [0.7, 3.99, 28.54], [0.56, 2.43, 26.36], [2.92, 4.0, 26.4], [2.7, 2.46, 24.19], [0.32, 4.01, 24.19], [0.34, 2.49, 21.93], [2.61, 4.01, 22.21], [3.07, 5.55, 32.96], [0.76, 7.1, 32.79], [0.75, 5.54, 30.79], [3.08, 7.1, 30.75], [3.02, 5.54, 28.54], [0.7, 7.1, 28.54], [0.61, 5.63, 26.31], [3.0, 7.13, 26.43], [2.67, 5.59, 24.15], [0.23, 7.09, 24.04], [0.33, 5.48, 21.75], [2.4, 7.03, 22.1], [3.07, 8.65, 32.96], [0.76, 10.2, 32.79], [0.75, 8.65, 30.79], [3.08, 10.2, 30.75], [3.02, 8.65, 28.54], [0.7, 10.2, 28.54], [0.65, 8.71, 26.22], [3.04, 10.21, 26.45], [2.62, 8.68, 24.11], [0.19, 10.23, 23.91], [0.31, 8.63, 21.75], [2.58, 10.24, 22.04]], "largest_force_eV_per_A": 0.074}, "run_times": ["structure search with the learned potential PET-MAD and D3 (114 atoms): 172 s on 16 vCPUs (AMD EPYC).", "r²SCAN+rVV10 relaxation of a slab in our DFT code, 3 runs (54 to 114 atoms): 181 to 768 s each on 16 vCPUs (Intel Xeon).", "r²SCAN+rVV10 single point of a slab in our DFT code, 3 runs (54 to 114 atoms): 84 to 258 s each on 16 vCPUs (Intel Xeon)."]}